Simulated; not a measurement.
{"formula": "HfTaGa", "space_group": "Ima2", "property": "Bader charges", "method": {"name": "r²SCAN, with Bader's analysis of the density", "program": "our DFT code", "known_error": "In our tests on over 100 crystals, our DFT code's and VASP's mean charges of an element differed by 0.01 e in the median, and by about 0.3 e at most, in perchlorates, where our DFT code's match a calculation with all the electrons."}, "notes": ["A Bader charge is not an oxidation state: in a salt it's usually smaller, and in an alloy it also counts how the atoms share the space.", "Our own script averages the atoms' charges, and gives any maximum of the density on a bond between two like atoms of a non-metal or metalloid to those atoms.", "Electrons between the atoms, as in an electride, count as an atom's unless the density has a maximum there.", "The values leave out spin–orbit coupling."], "values": {"mean_charges_e": {"Hf": 1.21, "Ta": 0.12, "Ga": -1.33}, "mean_basin_volumes_Å3": {"Hf": 15.4, "Ta": 20.3, "Ga": 18.2}}, "structure": {"cell": {"a": 5.153, "b": 6.475, "c": 6.468}, "sites": [["Hf", "4b", 0.25, 0.153, 0], ["Ta", "4b", 0.25, 0.6559, 0.1908], ["Ga", "4a", 0, 0, 0.3511]], "relaxed_in": "r²SCAN", "starting_structure": "a calculated one from the Open Quantum Materials Database"}, "ground_state": {"method": "r²SCAN", "program": "our DFT code", "energy_above_hull_meV_per_atom": 49, "magnetic_order": "none"}, "run_times": {"this_property": ["Our DFT code, r²SCAN single point with Bader charges (6 atoms, 864 k-points): 68 s on 4 vCPUs (Intel Xeon)."]}}